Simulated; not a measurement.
{"formula": "WSeS", "space_group": "P-6m2", "property": "Seebeck coefficient against doping and temperature", "of": {"carriers": "electrons"}, "method": {"name": "Boltzmann equation at a constant relaxation time, on r²SCAN's bands with spin–orbit coupling and without rVV10", "program": "The DFT code and BoltzTraP2 26.3.1", "known_error": "In our tests on 18 doped crystals with gaps under 1 eV in r²SCAN, it missed 76 measured coefficients by 24 μV/K in the median, and nine in ten by under 100. Our checks add no k-points between the lines that a note describes, so a value can occasionally be off by several times what they show, above all where many bands cross near an edge, as in a supercell."}, "notes": ["Each mass is that of one parabolic band with as many electrons and the same conductivity or Seebeck coefficient. Those are of the electrons alone, and count the undoped crystal's own among them.", "While one sign of carrier conducts, the coefficient depends on how the relaxation time changes with energy, and not on its length. The second set of values has scattering in proportion to the density of states, which in doped crystals missed measurements by more, nearly always falling short, and sometimes had the wrong sign.", "Doping only moves the Fermi level in the static crystal's bands, which is crude at 10²¹ per cm³. Phonon drag and polarons are left out, and whether the crystal can be so doped or so heated isn't calculated.", "The remaining notes are on the crystal's structure and ground state.", "With spin–orbit coupling a gap in r²SCAN+rVV10 is usually too narrow, so it needn't be nearer the real one than the gap without."], "caution": "Some of these results are doubtful; see the notes after them.", "values": {"net_doping_per_cm3": [1e+18, 1e+19, 1e+20, 1e+21], "seebeck_coefficient_microvolt_per_K": {"300 K": [-503, -305, -115, -40], "600 K": [-564, -373, -180, -74], "900 K": [-267, -410, -234, -103]}, "seebeck_coefficient_with_scattering_by_density_of_states_microvolt_per_K": {"300 K": [-482, -286, -104, 13], "600 K": [-540, -348, -152, 11], "900 K": [-268, -366, -182, -8]}, "seebeck_coefficient_by_axis_microvolt_per_K": {"a": {"300 K": [-503, -305, -115, -36], "600 K": [-564, -372, -178, -68], "900 K": [-280, -407, -230, -95]}, "c": {"300 K": [-532, -362, -495, -103], "600 K": [-821, -790, -562, -164], "900 K": [163, -601, -492, -199]}}, "conductivity_over_relaxation_time_1e18_per_ohm_m_s": {"300 K": [0.059, 0.59, 5.8, 43], "600 K": [0.057, 0.56, 5.5, 42], "900 K": [0.14, 0.54, 5.0, 39]}, "conductivity_over_relaxation_time_by_axis_1e18_per_ohm_m_s": {"a": {"300 K": [0.089, 0.89, 8.7, 60], "600 K": [0.085, 0.84, 8.2, 58], "900 K": [0.21, 0.79, 7.4, 54]}, "c": {"300 K": [2.4e-05, 0.00022, 0.0019, 8.5], "600 K": [0.00047, 0.0045, 0.069, 8.5], "900 K": [0.013, 0.023, 0.27, 8.5]}}, "undoped_seebeck_coefficient_microvolt_per_K": {"600 K": -153, "900 K": -123}, "undoped_seebeck_coefficient_with_scattering_by_density_of_states_microvolt_per_K": {"600 K": -166, "900 K": -146}, "undoped_seebeck_coefficient_by_axis_microvolt_per_K": {"a": {"600 K": -174, "900 K": -142}, "c": {"600 K": 748, "900 K": 336}}, "undoped_conductivity_over_relaxation_time_1e18_per_ohm_m_s": {"600 K": 0.0075, "900 K": 0.13}, "undoped_conductivity_over_relaxation_time_by_axis_1e18_per_ohm_m_s": {"a": {"600 K": 0.011, "900 K": 0.18}, "c": {"600 K": 0.00053, "900 K": 0.015}}, "undoped_carriers_of_each_sign_per_cm3": {"600 K": 7.9e+16, "900 K": 1.5e+18}, "fermi_level_above_the_conduction_band_bottom_eV": {"300 K": [-0.09, -0.03, 0.06, 0.34], "600 K": [-0.23, -0.11, 0.03, 0.32], "900 K": [-0.33, -0.21, -0.01, 0.29]}, "conductivity_mass_in_electron_masses": {"300 K": [0.48, 0.48, 0.48, 0.65], "600 K": [0.5, 0.5, 0.51, 0.68], "900 K": [0.54, 0.54, 0.56, 0.72]}, "seebeck_mass_in_electron_masses": {"300 K": [1.1, 1.1, 0.92, 1.3], "600 K": [0.92, 0.91, 0.87, 1.3], "900 K": [0.92, 0.92, 0.92, 1.2]}, "highest_power_factor_over_relaxation_time_1e10_W_per_m_K2_s": {"300 K": 8.5, "600 K": 23, "900 K": 41}, "doping_at_that_power_factor_per_cm3": {"300 K": 5e+19, "600 K": 1e+21, "900 K": 1e+21}, "seebeck_coefficient_at_that_power_factor_microvolt_per_K": {"300 K": -163, "600 K": -74, "900 K": -103}, "with_a_coefficient_of_at_least_100_microvolt_per_K": {"highest_power_factor_over_relaxation_time_1e10_W_per_m_K2_s": {"600 K": 18}, "doping_at_that_power_factor_per_cm3": {"600 K": 1e+20}, "seebeck_coefficient_at_that_power_factor_microvolt_per_K": {"600 K": -159}}, "gap_of_these_bands_eV": 0.71}, "structure": {"cell": {"a": 3.232, "c": 12.826}, "sites": [["W", "1a", 0, 0, 0], ["W", "1d", "1/3", "2/3", 0.5], ["Se", "2g", 0, 0, 0.3682], ["S", "2h", "1/3", "2/3", 0.1203]], "relaxed_in": "r²SCAN+rVV10", "starting_structure": "a calculated one from the Alexandria database"}, "ground_state": {"method": "r²SCAN+rVV10", "program": "dft", "energy_above_hull_meV_per_atom": 13, "magnetic_order": "none"}, "notes_on_the_results": {"notes": ["The undoped crystal's own electrons and holes change the coefficient by 10 μV/K or more up to 10¹⁹ per cm³ at 900 K, and the second set's often at heavier doping and lower temperature too. Those values hang on the gap, and on giving electrons and holes the same relaxation time. r²SCAN usually makes a gap too narrow. HSE06 gives these bands a gap of 0.98 eV.", "The bands have a gap of 0.71 eV, against a gap of 0.85 eV without spin–orbit coupling.", "The sums count the calculated bands' states within 1.2 eV of the band edges, with BoltzTraP2's limit on the Fermi function's argument (fd._FD_XMAX) set to 60. For the second set, our script finds the mean squared velocity at each energy in bins of 0.005 meV, on up to eight randomly shifted k-meshes.", "BoltzTraP2 interpolated the bands from 193 k-points that symmetry leaves distinct, and misses further points near the edges by about 2 meV. The crystal's lattice planes lie up to 12.8 Å apart, so each k-point near a band edge was put on a line of 12 across the zone, at right angles to those planes. As a check, the sums were repeated with lines of half as many, and with a Fourier series that is smoother from one line to the next, each time with other random shifts. That changes the given tables of Seebeck coefficients and conductivities by 5% or less, with a coefficient's size taken as at least 86 μV/K and at most 500.", "The undoped values hang on the gap, and the coefficient above all on the assumption that electrons and holes have the same relaxation time. At 600 K they hold only for a perfect crystal, since a real one's defects can outnumber so few carriers. At 300 K so few carriers cross the gap that they aren't given.", "The values without an axis are for grains of all orientations side by side. It can conduct under 5% as well along c as it does at best, so the coefficient there is of little use, and a few carriers of the other sign can set it.", "The highest power factor is sought among the dopings of 10¹⁷ to 10²¹ per cm³ that give the coefficient the carriers' own sign, and leave the Fermi level within 0.5 eV of the gap. At 600 and 900 K it is still rising at one of those limits. At 600 K its coefficient is under 100 μV/K in size, so the carriers' own conduction of heat would leave a poor thermoelectric.", "The remaining notes are on the crystal's structure and ground state.", "The crystal's relaxation began in space group P3m1 with 6 atoms in the primitive cell, and ended within 0.03 Å of the higher symmetry of space group P-6m2.", "At its size, the gap in r²SCAN+rVV10 is typically 20 to 40% too narrow, by our tests, and can be under half the real one."]}, "run_times": {"this_property": ["r²SCAN single point, 2 runs (6 atoms): 5 s (98 k-points) and 6 s (432 k-points) on 4 vCPUs (AMD EPYC).", "r²SCAN single point with band energies, 2 runs (6 atoms, 300 k-points): 8 s (bands at 12 k-points) and 14 s (bands at 124 k-points) on 4 vCPUs (AMD EPYC).", "r²SCAN+SOC single point with band energies, 2 runs (6 atoms, 243 k-points): 11 s (bands at 38 k-points) and 13 s (bands at 54 k-points) on 16 vCPUs (AMD EPYC).", "r²SCAN+SOC single point with band energies, 2 runs (6 atoms, 243 k-points): 28 s (bands at 13 k-points) and 2.6 min (bands at 122 k-points) on 4 vCPUs.", "BoltzTraP2, band interpolation and Boltzmann transport, 3 runs (6 atoms, 12 bands): from 22 s (124 irreducible k-points) to 37 s (193 irreducible k-points) on 4 vCPUs (AMD EPYC), summing to 83 s.", "Together these used 27 vCPU-minutes."]}}